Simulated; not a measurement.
{"reaction": "TiCp2(OiPr)2 → TiCp2(OiPr) + OiPr", "what": "Loss of OiPr from bis(cyclopentadienyl)diisopropoxotitanium as a radical, in the gas", "ligands": {"Cp": "cyclopentadienyl", "OiPr": "isopropoxo"}, "about": "Each species is calculated as one uncharged molecule in vacuum, in its lowest form found, whatever its form in a real solid, liquid or vapour. Molecules are chosen to fill series, and some have never been made.", "series": ["Loss of OiPr from MCp2(OiPr)2 as a radical, in the gas", "Loss of X from TiCp2X2 as a radical, in the gas", "Loss of OiPr from Ti(OiPr)2Z2 as a radical, in the gas", "Loss of OiPr from Ti(OiPr)ₙCp₄₋ₙ as a radical, in the gas"], "method": {"program": "The DFT code, in Gaussian basis sets, with all electrons and scalar relativity (X2C).", "structures": "Shapes, conformers and spins were searched with the learned potential OrbMol-v2. The lowest few of each spin were then relaxed in PBE0-D3(BJ), which also gave the harmonic vibrations. That used x2c-TZVPPall on C and H, and the energies' basis on other atoms.", "energies": "Single points on those structures, each with a search for lower electronic states, in x2c-TZVPPall (quadruple zeta from K on) with added diffuse functions, and with no counterpoise correction. Open shells are unrestricted, and so is a singlet where that lowers it. Each species has the spin that is lowest in ωB97M-V, which is the main method. ωB97M(2) is a double hybrid. Its second-order term can fail badly for a partly filled d shell, above all in the first row.", "thermal_terms": "An ideal gas at 1 bar, of rigid rotors with PBE0-D3(BJ)'s unscaled harmonic vibrations. The entropy of modes under about 100 cm⁻¹ is damped by Grimme's formula. Only one conformer counts, so entropies and free energies of floppy molecules are rough. All the methods share these terms, and the spin–orbit shift.", "charges_and_bond_orders": "Intrinsic charges and spin populations come from the DFT code's own form of intrinsic atomic orbitals, and bond orders are Wiberg–Mayer indices in similar orbitals.", "spin_orbit_coupling": "Only degenerate radicals' first-order lowering is counted, from their PBE0 orbitals, or for a free atom from the DFT code's built-in PBE atom."}, "check_against_measurements": "This reaction counts as unchecked, as the check had too few cases like it. On 30 measured transition metals' bond enthalpies (nearly all to F, Cl or methyl, and none of them to Zr or Hf), ωB97M-V is off by a mean of 18 kJ/mol (4.8%), and passes the marks that were set beforehand.", "check_of_the_search": "Of 139 random reactions that were searched again, with 2.5 times the effort and other random starts, 0 of 263 species and 2 of 32 saddles came out over 4 kJ/mol lower. The largest fall in a barrier was 41 kJ/mol (13%). The reaction enthalpies moved by a mean of 0.1 kJ/mol (0.04%). That leaves out 1 whose repeat hadn't ended.", "products_less_reactants": {"enthalpy_at_298_K_kJ_per_mol": {"ωB97M-V": 263.4, "PBE0-D3(BJ)": 262.3, "r²SCAN-D4": 287.5, "ωB97M(2)": 298.7}, "agreement": "The 4 values agree on its sign. They span 36 kJ/mol, or 14% of ωB97M-V's.", "its_parts_kJ_per_mol": {"ωB97M-V electronic energy": 274.9, "spin–orbit shift": 0.0, "PBE0-D3(BJ) zero-point energy": -12.8, "heating to 298 K": 1.3}, "PBE0-D3(BJ)_entropy_at_298_K_J_per_mol_K": 213, "ωB97M-V_Gibbs_energy_at_1_bar_kJ_per_mol": {"298 K": 200, "500 K": 156, "700 K": 113}, "D3(BJ)_dispersion's_part_of_PBE0's_value_kJ_per_mol": 29.4}, "the_broken_bond_in_PBE0-D3(BJ)": {"ligand": "OiPr", "distances_Å": {"Ti–O": 1.844}, "bond_order": 0.9, "relaxed_force_constant_N_per_m": 232, "ligand's_intrinsic_charge_e": -0.39, "ligand's_Bader_charge_e": -0.6, "electronic_energy_to_part_the_unrelaxed_fragments_kJ_per_mol": 348, "their_relaxation_afterwards_kJ_per_mol": {"the rest": -70, "the ligand": -4}}, "ceilings_on_the_rate": {"method": "A rough ceiling, as no path was searched: the equilibrium constant, times the rate at which the two products would rejoin if every collision of hard spheres 5 Å across did so, and at most kT/h. A barrier to rejoining, a change of spin or the need to line up makes the real rate lower, perhaps by powers of ten. It's the forward rate alone, in the high-pressure limit, so a small molecule at a reactor's pressure can be far slower, and a surface far faster. The rates aren't checked against measurements, and an error of 10 kJ/mol changes one 8-fold at 300 °C. The methods share their entropies, whose error can be tenfold too, and isn't in the spread.", "200 °C": {"log10_of_the_rate_per_s": {"ωB97M-V": -8.1, "PBE0-D3(BJ)": -8.0, "r²SCAN-D4": -10.8, "ωB97M(2)": -12.0}, "spread_across_methods_in_powers_of_ten": 4.0, "in_ωB97M-V": {"set_by": "the products' parting", "ΔH_kJ_per_mol": 262, "log10_of_the_prefactor_of_exp(−ΔH/RT)_per_s": 20.8}}, "300 °C": {"log10_of_the_rate_per_s": {"ωB97M-V": -3.1, "PBE0-D3(BJ)": -3.0, "r²SCAN-D4": -5.3, "ωB97M(2)": -6.3}, "spread_across_methods_in_powers_of_ten": 3.3, "in_ωB97M-V": {"set_by": "the products' parting", "ΔH_kJ_per_mol": 261, "log10_of_the_prefactor_of_exp(−ΔH/RT)_per_s": 20.7}}, "400 °C": {"log10_of_the_rate_per_s": {"ωB97M-V": 0.4, "PBE0-D3(BJ)": 0.5, "r²SCAN-D4": -1.4, "ωB97M(2)": -2.3}, "spread_across_methods_in_powers_of_ten": 2.8, "in_ωB97M-V": {"set_by": "the products' parting", "ΔH_kJ_per_mol": 259, "log10_of_the_prefactor_of_exp(−ΔH/RT)_per_s": 20.6}}}, "species": [{"species": "TiCp2(OiPr)2", "name": "bis(cyclopentadienyl)diisopropoxotitanium", "formula": "C16H24O2Ti", "spin": "singlet", "starts_relaxed": {"by the learned potential": 56, "by DFT, until clearly higher": 2}, "in_PBE0-D3(BJ)": {"bonds_to_the_centre": [{"ligand": "Cp", "count": 2, "binds": "by 5 of its 5 possible donor atoms", "distances_Å": {"Ti–C": [2.417, 2.422, 2.425, 2.442, 2.46]}, "sum_of_those_bonds'_orders": 1.16, "ligand's_intrinsic_charge_e": -0.3}, {"ligand": "OiPr", "count": 2, "distances_Å": {"Ti–O": 1.844}, "bond_order": 0.9, "relaxed_force_constant_N_per_m": 232, "ligand's_intrinsic_charge_e": -0.39}], "angles_degrees": {"Cp–Ti–Cp": [129], "Cp–Ti–O": [104, 108], "O–Ti–O": [100]}, "centre's_charge_e": {"intrinsic": 1.37, "Bader": 2.06}, "dipole_moment_D": 0.56, "highest_filled_level_eV": -6.11, "orbital_gap_eV": 5.25, "zero_point_energy_kJ_per_mol": 962.5, "entropy_at_298_K_J_per_mol_K": 603, "strongest_harmonic_infrared_bands_[cm⁻¹,km/mol]": [[822, 295], [1031, 219], [1169, 213], [1194, 168], [1206, 234]], "atoms_Å": "Ti 0.000 0.000 0.000; C 1.209 1.986 0.748; C -0.092 2.414 0.463; C -0.973 1.761 1.339; C -0.198 0.960 2.215; C 1.144 1.088 1.841; H 2.100 2.271 0.212; H -0.378 3.045 -0.361; H -2.046 1.871 1.356; H -0.576 0.348 3.016; H 1.976 0.566 2.287; C -1.945 -1.088 0.952; C -0.814 -1.867 1.302; C -0.306 -2.437 0.124; C -1.072 -1.977 -0.953; C -2.095 -1.145 -0.437; H -2.570 -0.536 1.634; H -0.425 -2.019 2.296; H 0.589 -3.032 0.049; H -0.897 -2.199 -1.993; H -2.839 -0.618 -1.015; C 3.360 0.312 -1.704; C 3.027 -0.362 -0.384; C 3.853 -1.619 -0.172; O 1.677 -0.694 -0.331; H 4.406 0.628 -1.725; H 2.724 1.184 -1.860; H 3.191 -0.379 -2.532; H 3.268 0.342 0.428; H 3.602 -2.083 0.783; H 3.648 -2.338 -0.968; H 4.921 -1.392 -0.177; C 0.331 -0.085 -3.765; C -0.792 0.498 -2.926; C -1.348 1.771 -3.540; O -0.347 0.775 -1.637; H 1.134 0.645 -3.878; H 0.748 -0.971 -3.284; H -0.030 -0.360 -4.759; H -1.607 -0.241 -2.885; H -2.155 2.171 -2.924; H -1.737 1.585 -4.543; H -0.562 2.527 -3.608"}}, {"species": "TiCp2(OiPr)", "name": "bis(cyclopentadienyl)(isopropoxo)titanium", "formula": "C13H17OTi", "spin": "doublet", "⟨S²⟩_in_ωB97M-V": 0.754, "starts_relaxed": {"by the learned potential": 32, "by DFT, until clearly higher": 1}, "in_PBE0-D3(BJ)": {"bonds_to_the_centre": [{"ligand": "Cp", "count": 1, "binds": "by 5 of its 5 possible donor atoms", "distances_Å": {"Ti–C": [2.364, 2.366, 2.368, 2.389, 2.39]}, "sum_of_those_bonds'_orders": 1.15, "ligand's_intrinsic_charge_e": -0.39}, {"ligand": "Cp", "count": 1, "binds": "by 5 of its 5 possible donor atoms", "distances_Å": {"Ti–C": [2.369, 2.373, 2.377, 2.412, 2.412]}, "sum_of_those_bonds'_orders": 1.11, "ligand's_intrinsic_charge_e": -0.4}, {"ligand": "OiPr", "count": 1, "distances_Å": {"Ti–O": 1.837}, "bond_order": 0.92, "relaxed_force_constant_N_per_m": 280, "ligand's_intrinsic_charge_e": -0.41}], "angles_degrees": {"Cp–Ti–Cp": [136], "Cp–Ti–O": [112]}, "centre's_charge_e": {"intrinsic": 1.2, "Bader": 1.72}, "centre's_intrinsic_spin_population": 1.03, "dipole_moment_D": 0.71, "highest_filled_level_eV": -5.18, "orbital_gap_eV": 4.36, "zero_point_energy_kJ_per_mol": 701.8, "entropy_at_298_K_J_per_mol_K": 517, "strongest_harmonic_infrared_bands_[cm⁻¹,km/mol]": [[586, 79], [808, 170], [816, 130], [1044, 185], [1205, 327]], "atoms_Å": "Ti 0.000 0.000 0.000; C 1.714 1.652 0.205; C 1.864 0.765 1.286; C 0.709 0.853 2.091; C -0.145 1.815 1.511; C 0.464 2.294 0.331; H 2.411 1.781 -0.608; H 2.696 0.097 1.446; H 0.523 0.300 2.999; H -1.107 2.115 1.891; H 0.059 3.036 -0.339; C -1.530 -1.538 -0.950; C -1.949 -0.250 -1.338; C -2.366 0.435 -0.175; C -2.188 -0.422 0.924; C -1.654 -1.641 0.450; H -1.103 -2.283 -1.601; H -1.958 0.141 -2.344; H -2.732 1.449 -0.138; H -2.392 -0.182 1.956; H -1.405 -2.502 1.051; C 2.648 -0.654 -2.893; C 2.507 -1.111 -1.452; C 2.909 -2.564 -1.278; O 1.193 -0.938 -1.035; H 2.002 -1.253 -3.539; H 2.350 0.391 -2.992; H 3.679 -0.757 -3.239; H 3.178 -0.494 -0.831; H 2.277 -3.205 -1.897; H 2.788 -2.869 -0.237; H 3.951 -2.721 -1.567"}}, {"species": "OiPr", "name": "isopropoxyl radical", "formula": "C3H7O", "smiles": "CC(C)[O]", "spin": "doublet", "⟨S²⟩_in_ωB97M-V": 0.754}], "run_times": ["search over shapes, conformers and spins, with the learned potential OrbMol-v2, 3 runs (11 to 43 atoms): 14 to 938 s each on 4 vCPUs (AMD EPYC).", "PBE0-D3(BJ) relaxations and vibrations, in the DFT code, 2 runs (32 to 43 atoms): 714 to 761 s each on 16 vCPUs (AMD EPYC).", "single points in four functionals, with PBE0's charges and bond orders, in the DFT code, 2 runs (32 to 43 atoms): 399 to 552 s each on 16 vCPUs (AMD EPYC).", "PBE0-D3(BJ) relaxations and vibrations, in the DFT code (11 atoms): 35 s on 4 vCPUs (AMD EPYC).", "single points in four functionals, with PBE0's charges and bond orders, in the DFT code (11 atoms): 49 s on 4 vCPUs (AMD EPYC).", "PBE0-D3(BJ) single points of the two unrelaxed fragments, in the DFT code (32 atoms): 29 s on 16 vCPUs (AMD EPYC)."]}